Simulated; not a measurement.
{"formula": "Ra2MnThO6", "space_group": "Fm-3m", "property": "refractive index and optical absorption", "method": {"name": "r²SCAN+U by independent particles, moved to HSE06's gap, without excitons, local fields, phonons or spin–orbit coupling", "program": "dft", "known_error": "We have no test on magnets, and in our tests on 54 other crystals with direct gaps over 1.2 eV, it missed the refractive index measured below the gap by 3% on average."}, "notes": ["In a magnet one shift for all transitions is crude, and those within an ion's own shell, which colour many such crystals, are missing. Its magnetic order, with its orbitals, has less symmetry than the given structure, and so adds to any difference between polarisations. Domains, or warmth, would average that part out.", "Spin–orbit coupling, which is left out, narrows the band gap by an estimated 0.18 eV, and may move the onsets by as much.", "The onsets share the error of HSE06's gap. In our tests on 44 magnetic insulators of 3d metals, HSE06 missed the measured gap, mostly an edge of absorption, by 0.7 eV on average, and was usually too wide.", "The remaining notes are on the crystal's structure and ground state.", "Nearly all the compounds of Ra from which the hull is built are copies of like elements' compounds, so a missing competing phase is likelier than usual.", "In our tests on oxides, the gap in r²SCAN with a U missed measured ones by 0.5 eV on average, and was about as often too wide as too narrow.", "With spin–orbit coupling a gap in r²SCAN+U is usually too narrow, so it needn't be nearer the real one than the gap without.", "r²SCAN+U can choose the wrong magnetic order, or give one to a crystal that really has none."], "caution": "Some of these results are doubtful; see the notes after them.", "values": {"refractive_index_at_long_wavelengths": 2.22, "electronic_permittivity": 4.92, "refractive_index_at_589_nm": 2.31, "abbe_number": 17, "onset_of_direct_absorption_at_1_per_μm_eV": 3.84, "onset_above_band_gap_eV": 0.08, "onset_of_direct_absorption_at_10_per_μm_eV": 3.84, "direct_absorption_at_589_nm_per_μm": 0, "efficiency_of_an_ideal_solar_cell_0.5_μm_thick_by_direct_absorption_percent": 0.2}, "structure": {"cell": {"a": 8.485}, "sites": [["Ra", "8c", 0.25, 0.25, 0.25], ["Mn", "4a", 0, 0, 0], ["Th", "4b", 0.5, 0.5, 0.5], ["O", "24e", 0.2297, 0, 0]], "relaxed_in": "r²SCAN+U (U = 1.7 eV on Mn)", "starting_structure": "a guess, made by putting other elements into another crystal's structure, with its cell estimated from like compounds, by learned potentials and a fit to DFT's volumes"}, "ground_state": {"method": "r²SCAN+U", "program": "dft", "energy_above_hull_meV_per_atom": 40, "magnetic_order": "antiferromagnetic"}, "notes_on_the_results": {"notes": ["Every transition is moved up by 1.09 eV, which makes the least direct gap 3.84 eV, as in HSE06. The band gap in HSE06 is 3.76 eV, and without phonons nothing is absorbed between the two.", "The transition across r²SCAN+U's least direct gap is weak: its Kane energy 2|p|²/m is 0.55 eV, as a mean over polarisations. The first transition at that point whose mean Kane energy is 1 eV or more lies 0.22 eV higher. But absorption is strong just above that gap, so the transition across the least direct gap doesn't describe the edge.", "Up to 11 eV, the mean ε₂, smoothed by 0.1 eV, has peaks of 5.6 at 4.0 eV, 6.5 at 5.9 eV and 7.4 at 8.3 eV.", "The order of its spins splits polarisations that the given structure makes alike, so the spread of the onsets is unsure, and the birefringence may owe something to that order."]}, "run_times": {"this_property": ["HSE06 single point with band energies (20 atoms, 25 k-points, bands at 7 k-points, spin-polarised): 40 s on 32 vCPUs (Intel Xeon).", "r²SCAN+U single point with independent-particle optics, 2 runs (20 atoms, 256 k-points, spin-polarised): 42 s (1 k-point for the optics, 87 empty bands) and 21 min (118 empty bands, k·p interpolation between the k-points) on 16 vCPUs.", "Together these used 6.0 vCPU-hours."]}}